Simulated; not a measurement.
{"formula": "Sm3Au3Bi4", "space_group": "I-43d", "property": "phonon spectrum", "method": {"name": "harmonic phonons by finite displacements in r²SCAN+rVV10", "program": "Our DFT code for the forces and phonopy 4.13 for the interpolation, with our own scripts for the force constants and sums", "known_error": "In our tests of r²SCAN on insulators without moments, the highest optical frequency at Γ, without any longitudinal shift, was typically 1.3% from the measured one (91 crystals) and the entropy at 298 K 1.2% (62), with nine in ten within about 6 and 4%, but one soft polar mode was 30% too low."}, "notes": ["The force constants are from frozen waves at 3 distinct wavevectors, on a superlattice that is at least 17 Å across.", "The LO–TO splitting is from Born charges and ε∞ found by perturbation theory in our DFT code with r²SCAN.", "The sums over the modes are given whether or not the crystal survives to each temperature, and leave out anharmonicity and thermal expansion.", "The sums also lack the part of the 4f electrons that are held in the core.", "An instability between the calculated wavevectors could be missed, as could a weak one to a uniform strain.", "The Debye temperature is that of a Debye spectrum with the same mean frequency, and can lie far from the usual one, which rests on the sound waves.", "The dispersion's lines are in the reciprocal axes of the conventional cell, and run from Γ up to the wave that doubles the primitive cell. A point with * is interpolated, which is least sure for the lowest branches, and can make a real mode imaginary. At ζ = 0 the longitudinal modes have their shift for that direction.", "The vibrations are calculated without spin–orbit coupling, which can shift them with such heavy atoms.", "Our tests of these vibrations against measurement had no crystal with a partly filled 4f shell in the core.", "The remaining notes are on the crystal's structure and ground state.", "Sm is calculated as trivalent, with its 4f electrons held in the core, so their moment and levels are left out. Its PAW file is pslibrary's, regenerated with an added f projector that was set by agreement with VASP.", "Sm's empty 4f level may really lie below the conduction band, and narrow the gap.", "The ground state leaves out spin–orbit coupling, which may narrow or close its gap.", "Without spin–orbit coupling, the gap in r²SCAN+rVV10 of a compound of Pb, Bi or Po can be far wider than the real one, as it is in PbTe and Bi₂Te₃."], "caution": "The crystal's structure or ground state is in some doubt; see the notes after the results.", "structure": {"cell": {"a": 10.136}, "sites": [["Sm", "12a", 0.375, 0, 0.25], ["Au", "12b", 0.875, 0, 0.25], ["Bi", "16c", 0.0896, 0.0896, 0.0896]], "relaxed_in": "r²SCAN+rVV10", "starting_structure": "a calculated one from the Materials Project"}, "values": {"has_imaginary_modes": false, "highest_frequency_cm-1": 147, "optical_frequencies_at_gamma_cm-1": [45, 45, 45, 46, 46, 46, 50, 50, 50, 51, 58, 58, 58, 61, 61, 73, 74, 74, 74, 77, 77, 87, 87, 87, 92, 92, 92, 92, 92, 92, 105, 105, 105, 106, 106, 106, 106, 108, 108, 108, 113, 113, 118, 118, 118, 119, 119, 119, 121, 121, 121, 124, 142, 142, 142, 146, 146], "frequencies_at_zone_boundary_cm-1": {"N": [35, 35, 37, 37, 46, 46, 48, 48, 52, 52, 55, 55, 56, 56, 59, 59, 61, 61, 73, 73, 74, 74, 80, 80, 83, 83, 85, 85, 89, 89, 89, 89, 94, 94, 99, 99, 99, 99, 106, 106, 110, 110, 113, 113, 115, 115, 117, 117, 120, 120, 121, 121, 122, 122, 137, 137, 144, 144, 146, 146], "H": [41, 41, 41, 41, 50, 50, 50, 50, 50, 50, 55, 55, 64, 64, 64, 64, 64, 64, 67, 67, 79, 79, 79, 79, 79, 79, 86, 86, 86, 86, 94, 94, 94, 94, 94, 94, 99, 99, 99, 99, 99, 99, 116, 116, 118, 118, 118, 118, 118, 118, 118, 118, 118, 118, 144, 144, 144, 144, 144, 144]}, "dispersion_cm-1": {"(ζ, 0, 0)": {"ζ = 0": [0, 0, 0, 45, 45, 45, 45, 45, 46, 50, 50, 51, 51, 58, 58, 58, 61, 61, 73, 74, 74, 74, 77, 77, 87, 87, 87, 91, 91, 91, 92, 92, 92, 105, 105, 106, 106, 106, 106, 106, 108, 108, 113, 113, 115, 118, 118, 118, 119, 119, 119, 121, 121, 121, 124, 142, 142, 143, 146, 146], "ζ = 1/2*": [28, 28, 43, 43, 46, 46, 46, 49, 51, 53, 54, 55, 55, 58, 58, 58, 58, 59, 73, 73, 73, 76, 79, 82, 82, 82, 85, 85, 88, 88, 91, 91, 93, 98, 98, 100, 103, 103, 104, 104, 106, 112, 112, 113, 113, 117, 117, 117, 118, 119, 119, 121, 121, 122, 134, 143, 143, 143, 145, 147], "ζ = 1": [41, 41, 41, 41, 50, 50, 50, 50, 50, 50, 55, 55, 64, 64, 64, 64, 64, 64, 67, 67, 79, 79, 79, 79, 79, 79, 86, 86, 86, 86, 94, 94, 94, 94, 94, 94, 99, 99, 99, 99, 99, 99, 116, 116, 118, 118, 118, 118, 118, 118, 118, 118, 118, 118, 144, 144, 144, 144, 144, 144]}, "(ζ, ζ, 0)": {"ζ = 0": [0, 0, 0, 45, 45, 45, 45, 45, 46, 50, 50, 51, 51, 58, 58, 58, 61, 61, 73, 74, 74, 74, 77, 77, 87, 87, 87, 91, 91, 91, 92, 92, 92, 105, 105, 106, 106, 106, 106, 106, 108, 108, 113, 113, 115, 118, 118, 118, 119, 119, 119, 121, 121, 121, 124, 142, 142, 143, 146, 146], "ζ = 1/4*": [19, 21, 37, 43, 44, 45, 45, 47, 47, 51, 52, 53, 54, 57, 57, 58, 59, 59, 73, 75, 75, 75, 78, 79, 84, 84, 87, 87, 88, 89, 91, 93, 93, 101, 101, 102, 103, 103, 105, 107, 109, 111, 112, 112, 114, 116, 117, 118, 119, 120, 120, 121, 121, 122, 130, 142, 143, 143, 146, 146], "ζ = 1/2": [35, 35, 37, 37, 46, 46, 48, 48, 52, 52, 55, 55, 56, 56, 59, 59, 61, 61, 73, 73, 74, 74, 80, 80, 83, 83, 85, 85, 89, 89, 89, 89, 94, 94, 99, 99, 99, 99, 106, 106, 110, 110, 113, 113, 115, 115, 117, 117, 120, 120, 121, 121, 122, 122, 137, 137, 144, 144, 146, 146]}, "(ζ, ζ, ζ)": {"ζ = 0": [0, 0, 0, 45, 45, 45, 45, 45, 46, 50, 50, 51, 51, 58, 58, 58, 61, 61, 73, 74, 74, 74, 77, 77, 87, 87, 87, 91, 91, 91, 92, 92, 92, 105, 105, 106, 106, 106, 106, 106, 108, 108, 113, 113, 115, 118, 118, 118, 119, 119, 119, 121, 121, 121, 124, 142, 142, 143, 146, 146], "ζ = 1/2*": [38, 38, 41, 41, 41, 41, 45, 45, 52, 52, 52, 52, 58, 58, 59, 59, 59, 59, 77, 77, 79, 79, 79, 79, 82, 82, 82, 82, 89, 89, 91, 91, 96, 96, 96, 96, 99, 99, 99, 99, 113, 113, 115, 115, 115, 115, 119, 119, 119, 119, 119, 119, 123, 123, 140, 140, 140, 140, 147, 147], "ζ = 1": [41, 41, 41, 41, 50, 50, 50, 50, 50, 50, 55, 55, 64, 64, 64, 64, 64, 64, 67, 67, 79, 79, 79, 79, 79, 79, 86, 86, 86, 86, 94, 94, 94, 94, 94, 94, 99, 99, 99, 99, 99, 99, 116, 116, 118, 118, 118, 118, 118, 118, 118, 118, 118, 118, 144, 144, 144, 144, 144, 144]}}, "density_of_states": {"bin_width_cm-1": 10, "percent_of_modes": [0, 0, 1, 3, 9, 14, 2, 9, 12, 10, 7, 16, 6, 2, 8]}, "mean_frequency_cm-1": 89, "mean_frequency_by_element_cm-1": {"Sm": 91, "Au": 86, "Bi": 89}, "debye_temperature_of_the_mean_frequency_K": 170, "widest_gap_cm-1": 0, "zero_point_energy_meV_per_atom": 16.5, "vibrational_free_energy_meV_per_atom": {"50 K": 15, "100 K": 6, "200 K": -26, "298 K": -71, "600 K": -251, "1000 K": -551}, "vibrational_entropy_J_per_K_mol_atoms": {"50 K": 9.6, "100 K": 22.5, "200 K": 38.5, "298 K": 48.2, "600 K": 65.5, "1000 K": 78.2}, "isochoric_heat_capacity_J_per_K_mol_atoms": {"50 K": 15.0, "100 K": 21.6, "200 K": 24.0, "298 K": 24.5, "600 K": 24.8, "1000 K": 24.9}, "isochoric_specific_heat_at_298_K_J_per_g_K": 0.131, "mean_on_site_force_constant_N_per_m": {"Sm": 79, "Au": 102, "Bi": 110}, "rms_displacement_along_one_axis_at_298_K_Å": {"Sm": 0.094, "Au": 0.1, "Bi": 0.087}, "rms_displacement_along_one_axis_at_0_K_Å": {"Sm": 0.037, "Au": 0.035, "Bi": 0.033}}, "ground_state": {"method": "r²SCAN+rVV10", "program": "our DFT code", "energy_above_hull_meV_per_atom": 0, "magnetic_order_without_4f_moments": "none"}, "notes_on_the_results": {"notes": ["The optical frequencies at Γ are without the shift of the longitudinal modes, which takes none above the highest.", "The zone's boundary is listed only where a wave doubles the cell. The softest mode there has 40% of its kinetic energy on Au, 36% on Bi and 23% on Sm, and moves the atoms mostly across the wavevector. Au moves furthest.", "The spectrum has no gap wider than 6 cm⁻¹.", "The remaining notes are on the crystal's structure and ground state.", "A further run in VASP shows that spin–orbit coupling may open, close or invert a gap in the ground state."]}, "run_times": {"this_property": ["Our DFT code, r²SCAN+rVV10 single point (20 atoms, 128 k-points): 68 s on 4 vCPUs (AMD EPYC).", "Our DFT code, r²SCAN+rVV10 single point, 24 runs: from 66 s (20 atoms, 128 k-points) to 5.0 min (40 atoms, 64 k-points) on 16 vCPUs, summing to 62 min.", "Our DFT code, r²SCAN DFPT permittivity and Born charges with their ground state (20 atoms, 5×5×5 k-mesh, 10×10×10 k-mesh for the field's response in a reduced basis): 9.5 min on 16 vCPUs (AMD EPYC).", "phonopy, phonon spectrum and thermal properties from given force constants (20 atoms): 3 s on 4 vCPUs (Intel Xeon).", "phonopy, phonon density of states from given force constants (20 atoms): 1 s on 4 vCPUs (Intel Xeon).", "phonopy, phonon dispersion from given force constants (20 atoms): 2 s on 4 vCPUs (AMD EPYC).", "Together these used 19 vCPU-hours."]}}